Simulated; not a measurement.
{"formula": "La7CoAu2", "space_group": "C2/c", "property": "plasma frequency and Fermi velocity", "method": {"name": "r²SCAN", "program": "The DFT code and BoltzTraP2 26.3.1", "known_error": "In our tests on 28 metals, its plasma frequencies missed the measured ones by 13% in the median and were mostly too high, most of all in the magnets Fe and FeSn, at 1.7 and 2.6 times the measured."}, "notes": ["BoltzTraP2 interpolated the bands from 5792 irreducible k-points. The sums over the Fermi surface are at 300 K, without spin–orbit coupling. The plasma frequency is Drude's, unscreened. All electrons are taken to have one mean free path λ, which isn't calculated. Correlations that make electrons heavier are left out.", "The remaining notes are on the crystal's structure and ground state.", "r²SCAN puts the magnetic metals Cr, Fe and Co too low in energy beside many of their compounds, so one that has been made can seem unstable, most of all where that element is among its competing phases."], "values": {"plasma_frequency_eV": 1.67, "rms_fermi_velocity_1e5_m_per_s": 1.77, "resistivity_times_mean_free_path_1e-16_ohm_m2": 34.1, "lowest_plasma_frequency_eV": 1.5, "highest_plasma_frequency_eV": 1.85, "resistivity_times_mean_free_path_along_best_axis_1e-16_ohm_m2": 29.8, "resistivity_times_mean_free_path_along_worst_axis_1e-16_ohm_m2": 41.4}, "structure": {"cell": {"a": 15.844, "b": 8.735, "c": 10.926, "beta": 129.62}, "sites": [["La", "4e", 0, 0.0542, 0.25], ["La", "8f", 0.0796, 0.3027, 0.0863], ["La", "8f", 0.15, 0.2942, 0.7949], ["La", "8f", 0.1824, 0.3917, 0.4953], ["Co", "4e", 0, 0.4711, 0.25], ["Au", "8f", 0.1693, 0.0414, 0.6231]], "relaxed_in": "r²SCAN", "starting_structure": "a calculated one from the Alexandria database"}, "ground_state": {"method": "r²SCAN", "program": "dft", "energy_above_hull_meV_per_atom": 90, "magnetic_order": "none"}, "notes_on_the_results": {"notes": ["The plasma frequency is 1.85 eV at 4° from the normal to the ab plane, 1.65 at 4° from a and 1.50 along b, with a root mean square of 1.67. On their own k-mesh, these sums have 0.99 states per eV and atom at the Fermi level.", "The resistivity times λ is 29.8 × 10⁻¹⁶ Ω m² at 2° from the normal to the ab plane, 33.0 at 2° from a and 41.4 along b, with a harmonic mean of 34.1."]}, "run_times": {"this_property": ["r²SCAN single point with band energies, 19 runs (20 atoms, 96 k-points): from 60 s (bands at 280 k-points) to 4.5 min (bands at 696 k-points) on 16 vCPUs, summing to 55 min.", "BoltzTraP2, band interpolation and Boltzmann transport, 5 runs (20 atoms, 14 bands): from 3 s (44 irreducible k-points) to 22 s (2,090 irreducible k-points) on 4 vCPUs, summing to 35 s.", "BoltzTraP2, band interpolation and Boltzmann transport (20 atoms, 14 bands, 5,792 irreducible k-points): 83 s on 32 vCPUs (Intel Xeon).", "Together these used 15 vCPU-hours."]}}